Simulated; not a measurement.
{"formula": "LiYbO2", "space_group": "I4_1/amd", "property": "lattice thermal conductivity", "of": {"temperature_K": 600}, "method": {"name": "the phonons' Boltzmann equation with three-phonon, four-phonon and isotope scattering but none by spins, and wave-like tunnelling between branches, on forces from r²SCAN", "program": "The DFT code, phono3py 4.13 and FourPhonon 1.3, with our own scripts for the force constants", "known_error": "In our tests near 300 K, some in PBEsol, crystals that were too anharmonic for this method or had imaginary modes came out at 0.3 to 4 times the measured value."}, "notes": ["The crystal is taken as perfectly ordered, and any mixing of its elements on one kind of site, as in a solid solution, would usually lower the conductivity, and greatly if their masses differ widely.", "Wavevectors q are in the reciprocal axes of the conventional cell.", "The values leave out spin–orbit coupling.", "The remaining notes are on the crystal's structure and ground state.", "A real form can lie above another if it is made at high pressure or temperature. DFT can also misrank two forms, as r²SCAN puts rutile above anatase, and hcp Co above bcc.", "r²SCAN binds trivalent Yb too weakly, by about 0.6 eV for each Yb atom beyond its usual error, and divalent YbCl₂ by 0.4, in our tests against measurement. It also puts Yb's filled 4f levels too high, which narrows the gap of a compound of divalent Yb or closes it.", "The ground state's two gaps alone don't show whether spin–orbit coupling has inverted the bands.", "Beside the open 4f shell of trivalent Ce, Eu or Yb, the gap in r²SCAN usually opens at the 4f levels, and was 4 to 8 times too narrow in our tests on five oxides.", "With spin–orbit coupling a gap in r²SCAN is usually too narrow, unless the bands are inverted, so it needn't be nearer the real one than the gap without.", "r²SCAN can choose the wrong magnetic order, or give one to a crystal that really has none."], "caution": "Some of these results are doubtful; see the notes after them.", "structure": {"origin_choice": 2, "cell": {"a": 4.371, "c": 10.03}, "sites": [["Li", "4a", 0, 0.75, 0.125], ["Yb", "4b", 0, 0.25, 0.375], ["O", "8e", 0, 0.25, 0.1498]], "relaxed_in": "r²SCAN", "starting_structure": "a calculated one from the Materials Project"}, "values": {"conductivity_W_per_m_K": null}, "ground_state": {"method": "r²SCAN", "program": "dft", "energy_above_hull_meV_per_atom": 14, "magnetic_order": "ferromagnetic", "kind_of_order_is_decided_in_this_method": false}, "notes_on_the_results": {"notes": ["The conductivity isn't settled, since at 600 K the calculated widths of its phonons are on average 65.8% of their frequencies, counting none as over 100%, and we trust this perturbation theory only up to 8%. Without four-phonon scattering, whose calculated rates are unsure once they are so high, the mean width would be 34.0%. The fitted force constants give no imaginary phonon.", "The solution itself came to 1.07 W/(m K), as a mean over directions. That and the figures below may be far off, and count as no values. In our tests, crystals that were too anharmonic mostly came out at 0.4 to 0.9 times their measured conductivities, but CuI at 4 times. The force constants were fitted to the forces in 24 randomly displaced supercells, with Born charges found by perturbation theory with PBEsol+U, on the crystal as relaxed in that, with a U of 5.4 eV on Yb.", "By direction, the solution came to 1.07 W/(m K) in the plane of a and b, and 1.06 along c.", "The forces are those of the ferromagnetic state that was calculated, at 0 K. Its spins then have less symmetry than the crystal, so the fit averages the force constants over their domains, and misses the harmonic forces by 4.7%. Heat that the spins carry is left out, and so is their scattering of phonons. That scattering would lower the lattice's part, above all where the spins are disordered. In our test at 300 K, MnF₂, MnO and MnTe, and NiO and Fe₂O₃ with a U, came out at 0.7 to 1.4 times their measured conductivities, but Cr₂O₃ at 3.4 times.", "The heat capacity is 3.29 MJ/(m³ K). In displacements as large as classical thermal motion's, the cubic forces are 24% of the harmonic ones. The strongest bonds set that figure, which says little of a loosely held atom. Over all the modes, most of which carry little heat, the phonons' widths are on average 65.8% of their frequencies, and would be 34.0% without four-phonon scattering. Four-phonon collisions make 40% of the scattering of those that carry the heat.", "Half of the heat is carried by phonons below 49 cm⁻¹, and nine tenths below 524, in a spectrum that reaches 659. Half is carried by free paths of over 3.8 nm, in modes that hold 0.35% of the heat capacity. Half is carried by phonons that are faster than 2.9 km/s, and half by those that live longer than 1.2 ps. These medians follow whichever modes still carry the heat, so more scattering can raise them.", "By frequency, in steps of 100 cm⁻¹ from zero, the shares of the heat are 75, 5, 2, 3, 5 and 7%, with 4% above 600. By branch, counted from the lowest at each wavevector, the first 6 carry 24, 31, 21, 0, 0 and 0%, and the other 18 together 22%.", "These are the 8 modes with the largest shares of the heat on this mesh of 1,210 wavevectors, each with its number of equivalent wavevectors, its frequency, speed and lifetime, and their joint share: branch 2 at q = (1/11, 0, 0), ×4, 23 cm⁻¹, 3.2 km/s, 15 ps, 9.0%; branch 1 at q = (1/11, 0, 0), ×4, 20 cm⁻¹, 2.9 km/s, 9.7 ps, 4.9%; branch 2 at q = (1/11, 0, 1/5), ×8, 30 cm⁻¹, 3.0 km/s, 5.1 ps, 4.7%; branch 3 at q = (1/11, 0, 1/5), ×8, 49 cm⁻¹, 5.0 km/s, 1.6 ps, 4.2%; branch 2 at q = (0, 0, 1/5), ×2, 19 cm⁻¹, 2.9 km/s, 16 ps, 3.7%; branch 1 at q = (0, 0, 1/5), ×2, 19 cm⁻¹, 2.9 km/s, 16 ps, 3.7%; branch 3 at q = (1/11, 0, 0), ×4, 38 cm⁻¹, 5.1 km/s, 1.8 ps, 2.9%; branch 2 at q = (1/11, 1/11, 0), ×4, 28 cm⁻¹, 2.8 km/s, 5.6 ps, 2.3%. The modes nearest Γ also stand for the longer waves that the mesh misses, so their shares, and those of the lowest frequencies, depend on the mesh. The four-phonon rates are sampled at random, so the lifetime and share of a mode that is scattered mostly that way can be far off.", "It would be 45% higher without four-phonon scattering, the same with one isotope of each element, and the same by relaxation times. Tunnelling between modes gives 58% of it, or 0.62 W/(m K), which is left out of the shares of the heat above. Our own correction for the longest sound waves, which phono3py's mesh samples poorly, gives 7% of the conductivity. In grains of 100 nm, whose walls scatter every phonon, it is 1.01 W/(m K), or 94% as much. That includes 0.62 W/(m K) of tunnelling, which was calculated again with the walls' scattering added to the modes' widths. Of the heat in those grains, tunnelling aside, half is carried below 53 cm⁻¹ and nine tenths below 545, and the lowest three branches carry 74%. Tunnelling isn't calculated again for the mean values without four-phonon scattering and with one isotope of each element, but is held at 0.62 W/(m K).", "By the fitted force constants, the lowest optical mode at Γ is 112 cm⁻¹, moving the atoms mostly perpendicular to c, with 42% of its kinetic energy on O, 35% on Yb and 23% on Li; and the lowest mode of the waves that double the cell, at q = (1/2, 0, 1/2), is 56 cm⁻¹, with 74% of its kinetic energy on Yb, 15% on O and 11% on Li. A mode can be low because its atoms are heavy, so these shares needn't show which atom is held most loosely.", "At 600 K its phonons are strongly damped. Heat then also shifts their frequencies, which is left out, and can change the value by a third or more.", "Its harmonic spectrum, by frozen waves, isn't settled, since shifts of the atoms by about 0.003 Å changed the energy or the moments by more than harmonic forces allow. So its stability isn't known, and the same may have spoilt the numbers here.", "The remaining notes are on the crystal's structure and ground state.", "The crystal lies 14 meV per atom above another structure of this formula, one built by analogy with a form of LiDyO₂, in space group Pnma.", "The magnetic order is undecided, since no other order was obtained on this structure.", "A distortion to a lower symmetry strains the crystal by up to 0.3% and shifts atoms by up to 0.06 Å, which is averaged out in the structure that is given."]}, "run_times": {"this_property": ["Drawing of randomly displaced supercells: 1 s on 4 vCPUs (AMD EPYC).", "r²SCAN single point, 26 runs (spin-polarised): from 3.0 min (96 atoms, 18 k-points) to 27 min (96 atoms, 48 k-points) on 16 vCPUs, summing to 4.4 h.", "r²SCAN single point, 2 runs (160 atoms, 48 k-points, spin-polarised): 29 to 36 min each on 32 vCPUs (Intel Xeon).", "PBEsol+U single point, 3 runs (spin-polarised): from 53 s to 2.9 min (both of those: 32 atoms, 24 k-points) on 4 vCPUs (AMD EPYC), summing to 5.1 min.", "PBEsol+U search for the lowest filling of the orbitals (32 atoms, 8 k-points, spin-polarised, light settings): 9.2 min on 4 vCPUs (AMD EPYC).", "PBEsol+U relaxation, 2 runs (32 atoms, spin-polarised): 3.1 min (108 k-points, 2 steps) and 9.5 min (24 k-points, 18 steps) on 16 vCPUs.", "PBEsol+U single point with band energies (8 atoms, 384 k-points, bands at 172 k-points, spin-polarised): 28 s on 16 vCPUs (AMD EPYC).", "PBEsol+U single point with band energies (8 atoms, 384 k-points, bands at 10 k-points, spin-polarised): 1.7 min on 4 vCPUs (AMD EPYC).", "PBEsol+U DFPT permittivity and Born charges with their ground state (8 atoms, 144 k-points, 288-point k-mesh for the field's response in a reduced basis, 800-point k-mesh for the sum of the electric susceptibility, spin-polarised): 2.3 min on 16 vCPUs (AMD EPYC).", "phono3py and FourPhonon, phonon Boltzmann transport with three-phonon scattering and randomly sampled four-phonon processes, after a fit of force constants to given forces (8 atoms, 1,210 three-phonon q-points): 2.5 min on 16 vCPUs (Intel Xeon).", "Together these used 111 vCPU-hours."]}}